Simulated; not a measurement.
{"formula": "AgAlS2", "space_group": "I-42d", "property": "point defect", "of": {"defect": "Cl on S's site"}, "method": {"name": "HSE06 supercell at one k-point, with the atoms held where r²SCAN left them after a search in PBEsol, and corrected for its size", "program": "VASP 6.6.1, with our DFT code for the band gap and the permittivities, and pydefect 0.10.1 for the correction", "known_error": "Twenty donors' levels were 0.13 eV from measured ones on average, but the eight deeper than 0.1 eV were 0.3 off and the worst 1.2."}, "notes": ["Charges from +1 to −1 were calculated, in a supercell of 48 atoms whose images lie 10.4 Å apart. There, at one mean-value k-point, away from Γ, VASP relaxed nine defect structures with PBEsol, and then, with r²SCAN, the best at each charge that the defect held. A relaxation stops, often at its first step in the second functional, once it is predicted to gain under 4 meV more in the first or 8 meV in the second, and that gain is counted. One that runs out of steps may have up to 50 meV left. The size correction (after Kumagai and Oba) uses a static permittivity of 7.5 to 7.7 by axis.", "Only the nearest neighbours are listed, so longer bonds may be left out.", "The remaining notes are on the crystal's structure and ground state.", "r²SCAN puts Cu's and Ag's filled d levels too high, so such a compound's gap is typically 0.6 to 1.1 eV too narrow, and can close."], "caution": "Some of these results are doubtful; see the notes after them.", "structure": {"cell": {"a": 5.732, "c": 10.34}, "sites": [["Ag", "4a", 0, 0, 0], ["Al", "4b", 0, 0, 0.5], ["S", "8d", 0.2953, 0.25, 0.125]], "relaxed_in": "r²SCAN", "starting_structure": "a measured one from the Crystallography Open Database"}, "values": {"host_band_gap_eV": 3.15, "stable_charges": [1, -1], "further_charges_may_be_stable": true, "transition_levels": [{"charges": "+1/-1", "above_valence_band_eV": 3.04, "below_conduction_band_eV": 0.11}]}, "ground_state": {"method": "r²SCAN", "program": "our DFT code", "energy_above_hull_meV_per_atom": 0, "magnetic_order": "none"}, "notes_on_the_results": {"notes": ["VASP then ran HSE06 on four of the defect's structures and on the perfect cell, with the atoms held. Those are the states that were stable in r²SCAN or might become so, and the hybrid hasn't tested any other charge. The valence-band top is the perfect cell's highest level, moved by r²SCAN's step from its k-point to the true top, and the gap of 3.2 eV is HSE06's by our DFT code.", "As the Fermi level rises through the gap, the defect's charge goes from +1 to −1. (+1/−1) lies 3.04 eV above the valence-band top and 0.11 eV below the conduction-band bottom. It takes more than one electron at once, but there the charge 0 lies 0.01 eV higher, so near that a negative U isn't shown.", "Counting from the valence-band top, the study from r²SCAN's energies, in the same gap, has (+1/0) at 2.99 eV; (0/−1) at 3.02 eV.", "At a charge of +1, it has 2 Al at 2.32 Å, where S had 2 Al at 2.26 Å and 2 Ag at 2.57 Å. At a charge of −1, it has 1 Al at 2.17 Å, where S had 2 Al at 2.26 Å and 2 Ag at 2.57 Å, and one Al atom has moved 1.1 Å away from the defect's site.", "The level (+1/−1) lies so near the conduction-band bottom that the charge −1 may not be stable. HSE06 often makes so wide a gap too narrow, by a few tenths of an eV or, in the widest, by over 2 eV, so levels may lie further from one edge or both than is given, and one just inside the true gap may be missed."]}, "run_times": {"this_property": ["Our DFT code, r²SCAN single point (8 atoms, 75 k-points): 3 s on 4 vCPUs (AMD EPYC).", "Our DFT code, HSE06 single point with band energies (8 atoms, 75 k-points, bands at 2 k-points): 19 s on 16 vCPUs (AMD EPYC).", "Our DFT code, r²SCAN single point with band energies (8 atoms, 5×5×5 k-mesh, bands at 4 k-points): 4 s on 4 vCPUs (AMD EPYC).", "Our DFT code, r²SCAN DFPT Γ-point phonons, permittivity and Born charges with their ground state (8 atoms, 5×5×5 k-mesh, 5×5×5 k-mesh for the density and further k-points of its own for the field's response): 40 s on 16 vCPUs (Intel Xeon).", "pydefect, finite-size charge corrections, 13 runs: 1 to 3 s each on 4 vCPUs (AMD EPYC), summing to 27 s.", "Its runs, timed or not, include those on the perfect crystal, and the semilocal search for the defect's structures."]}}